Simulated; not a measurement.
{"material": "amorphous Sn₇₁Si₂₉ oxide", "family": "amorphous oxide semiconductors", "design": {"base": "Sn", "second": "Si", "second_percent": 29, "third": null, "third_percent": 0, "fourth": null, "fourth_percent": 0}, "nominal_atomic_percent": {"O": 66.67, "Si": 9.67, "Sn": 23.67}, "method": "One cell of this glass, which learned potentials quenched from the melt and DFT then relaxed. One cell's values scatter about the glass's. Springs kept the hot anions from pairing. So fast a quench leaves more disorder than a real glass has, and the composition may really crystallise or unmix. VASP then calculated the cells in r²SCAN+rVV10 at one k-point, without spin. A cell counts as relaxed if no force is over 0.15 eV/Å. A learned potential proposes how the ions follow a strain or a field, and directions in which it slides are pinned. That can leave one cell's modulus a fifth too high. The moduli are Voigt's averages, an upper bound. Neighbours are counted within 1.32 times the cation's usual distance to its three nearest anions, and their means are over the cations. The mean bond length averages each kind of bond's median. The formation energy is from the elements' crystals and molecules, whose runs had their own cutoff and k-meshes, with no correction. The electrons' responses are plain r²SCAN's. The spectrum is of independent electrons on a finer mesh, with the empty bands raised by HSE06's shift. Tauc's line is fitted where α is 30,000 to 200,000 per cm, and no gap is given where it ends well below the cells' lowest transitions. The index is at 633 nm, from ε∞ in a finite field, with that spectrum's dispersion.", "check_against_measurements": {"summary": "Against measurements on dense films and bulk glasses of oxides and oxynitrides, this method's mean error, and its root-mean-square error in a change, were: density 1% low and 5% (45 cases); Young's modulus 18% low and 21% (29 cases); index 1% high and 3% (34 cases); dielectric constant κ 3% low and 37% (76 cases); Tauc gap 13% low and 23% (31 cases, and 1 with no value). Over amorphous materials of all sorts, they were 1% high and 2% for 50 bond lengths, and 1% high and 13% for 53 coordination numbers. No formation energy or thermal conductivity was compared.", "properties": {"density": {"bar": "met", "least_change_taken_as_resolved": "12%"}, "Young's modulus": {"bar": "missed, with an error in a change of 21% (23% among films), against a bar of 11% and 64% for predicting no change", "least_change_taken_as_resolved": "26%"}, "refractive index": {"bar": "missed, with an error in a change of 4.1% among films, against a bar of 3.5% and 19% for predicting no change", "least_change_taken_as_resolved": "7%"}, "dielectric constant κ": {"bar": "missed, with an error in a change of 37% (45% among films), against a bar of 15% and 90% for predicting no change", "least_change_taken_as_resolved": "57%"}, "mean bond length": {"bar": "missed, with an error in a change of 2.7% among films, against a bar of 2% and 22% for predicting no change", "least_change_taken_as_resolved": "4%"}, "mean coordination number": {"bar": "missed, with an error in a change of 13% (15% among films), against a bar of 10% and 69% for predicting no change", "least_change_taken_as_resolved": "17%"}}}, "atoms_in_the_cell": {"O": 68, "Si": 10, "Sn": 24}, "density_g_per_cm3": 5.024, "youngs_modulus_gpa": 74.467, "mean_coordination": 5.118, "mean_bond_length_angstrom": 1.952, "formation_energy_ev_per_atom": -2.026, "bulk_modulus_gpa": 59.366, "shear_modulus_gpa": 28.842, "failures": [], "structure_from_the_learned_potential": {"cubic_cell_side_angstrom": 11.179, "positions_angstrom": {"O": [[8.392, 5.207, 1.517], [0.96, 4.96, 0.268], [1.087, 0.574, 4.552], [5.839, 3.619, 9.863], [2.781, 0.552, 2.36], [5.745, 4.282, 1.246], [3.916, 7.831, 10.954], [4.696, 8.198, 2.153], [4.297, 10.247, 6.932], [0.614, 7.78, 0.831], [1.811, 6.407, 4.078], [1.864, 4.379, 8.805], [8.598, 1.49, 5.99], [3.026, 3.506, 2.168], [8.519, 9.011, 1.299], [5.649, 10.761, 1.514], [1.594, 6.067, 6.822], [3.34, 1.459, 6.149], [6.861, 8.342, 6.647], [5.081, 7.372, 8.423], [10.489, 5.424, 5.187], [9.401, 6.849, 10.584], [5.918, 5.766, 6.411], [10.096, 3.637, 10.815], [7.571, 6.319, 8.264], [7.777, 1.276, 3.119], [2.778, 6.304, 1.754], [8.392, 2.182, 8.429], [4.885, 1.893, 3.577], [4.326, 4.202, 4.941], [1.199, 8.793, 5.542], [1.394, 6.989, 9.279], [10.505, 10.836, 6.95], [9.568, 3.466, 4.138], [4.279, 10.44, 3.971], [4.906, 5.893, 2.977], [3.213, 11.002, 11.154], [2.22, 8.993, 2.561], [0.922, 1.631, 0.386], [4.238, 4.053, 7.461], [2.796, 2.705, 10.301], [6.465, 3.093, 6.196], [10.937, 1.924, 9.087], [5.132, 1.322, 8.136], [6.768, 9.471, 3.833], [6.266, 0.248, 5.465], [0.952, 10.547, 10.001], [4.322, 7.874, 5.256], [11.054, 3.025, 6.381], [10.017, 7.795, 6.882], [3.735, 5.412, 10.715], [8.774, 8.711, 9.058], [7.716, 10.831, 7.927], [10.708, 5.342, 8.43], [5.99, 9.253, 10.066], [2.715, 0.531, 8.517], [0.381, 10.421, 1.349], [10.811, 5.467, 2.473], [9.784, 0.389, 10.996], [4.976, 1.962, 0.622], [9.205, 9.771, 5.001], [7.524, 2.414, 0.323], [10.782, 8.865, 3.207], [3.34, 9.311, 9.159], [8.514, 7.058, 4.118], [7.048, 4.224, 3.787], [1.071, 3.617, 4.102], [6.637, 6.771, 0.019]], "Si": [[1.115, 5.736, 8.29], [6.336, 6.942, 7.436], [10.954, 3.836, 5.016], [3.899, 0.558, 7.384], [0.186, 0.151, 0.041], [6.057, 3.052, 0.179], [2.552, 10.61, 9.685], [4.666, 8.459, 9.588], [0.678, 8.953, 1.946], [5.246, 4.291, 6.246]], "Sn": [[8.755, 9.462, 7.059], [2.12, 6.742, 11.073], [7.678, 8.381, 10.806], [8.572, 8.806, 3.261], [0.469, 7.004, 5.549], [3.986, 4.016, 9.339], [3.053, 1.822, 0.892], [10.086, 5.446, 0.582], [0.003, 10.239, 5.042], [8.83, 5.294, 3.404], [5.442, 9.471, 5.522], [0.832, 3.238, 10.153], [5.024, 6.357, 0.986], [1.577, 4.891, 2.652], [5.002, 3.884, 3.121], [8.991, 2.04, 10.31], [3.073, 0.892, 4.319], [6.148, 0.211, 3.296], [6.854, 1.254, 7.207], [7.781, 2.562, 4.57], [9.424, 6.828, 8.587], [3.871, 9.991, 1.737], [3.53, 7.357, 3.571], [10.097, 1.599, 7.323]]}}, "structure_relaxed_by_dft": {"cubic_cell_side_angstrom": 11.171, "positions_angstrom": {"O": [[8.379, 5.191, 1.529], [0.963, 4.94, 0.266], [1.088, 0.572, 4.539], [5.844, 3.621, 9.849], [2.788, 0.549, 2.352], [5.736, 4.291, 1.239], [3.898, 7.837, 10.944], [4.708, 8.198, 2.146], [4.307, 10.25, 6.936], [0.624, 7.777, 0.823], [1.822, 6.4, 4.083], [1.853, 4.363, 8.794], [8.599, 1.49, 5.99], [3.024, 3.503, 2.17], [8.511, 8.996, 1.306], [5.647, 10.757, 1.5], [1.591, 6.061, 6.809], [3.336, 1.468, 6.14], [6.858, 8.349, 6.649], [5.074, 7.358, 8.411], [10.483, 5.417, 5.181], [9.4, 6.83, 10.58], [5.934, 5.767, 6.389], [10.08, 3.631, 10.806], [7.574, 6.322, 8.258], [7.781, 1.273, 3.112], [2.776, 6.295, 1.748], [8.38, 2.184, 8.431], [4.888, 1.894, 3.564], [4.319, 4.197, 4.933], [1.21, 8.795, 5.547], [1.369, 6.969, 9.272], [10.506, 10.829, 6.968], [9.552, 3.453, 4.146], [4.274, 10.439, 3.973], [4.907, 5.898, 2.982], [3.209, 10.984, 11.137], [2.222, 8.982, 2.563], [0.921, 1.629, 0.392], [4.235, 4.083, 7.458], [2.797, 2.687, 10.283], [6.46, 3.099, 6.192], [10.941, 1.917, 9.081], [5.116, 1.345, 8.136], [6.77, 9.465, 3.831], [6.27, 0.265, 5.463], [0.941, 10.53, 10.004], [4.325, 7.882, 5.249], [11.049, 3.018, 6.386], [10.014, 7.789, 6.877], [3.736, 5.416, 10.688], [8.775, 8.717, 9.063], [7.699, 10.828, 7.928], [10.685, 5.322, 8.407], [5.98, 9.242, 10.054], [2.697, 0.526, 8.502], [0.377, 10.414, 1.363], [10.81, 5.472, 2.471], [9.766, 0.382, 10.997], [4.976, 1.963, 0.619], [9.205, 9.778, 5.006], [7.526, 2.425, 0.338], [10.775, 8.832, 3.209], [3.323, 9.294, 9.135], [8.499, 7.05, 4.11], [7.042, 4.218, 3.79], [1.068, 3.598, 4.091], [6.636, 6.765, 0.023]], "Si": [[1.103, 5.717, 8.274], [6.336, 6.941, 7.424], [10.946, 3.823, 5.015], [3.89, 0.569, 7.379], [0.18, 0.15, 0.054], [6.058, 3.058, 0.178], [2.538, 10.594, 9.669], [4.653, 8.45, 9.57], [0.68, 8.942, 1.949], [5.244, 4.297, 6.238]], "Sn": [[8.759, 9.464, 7.071], [2.113, 6.726, 11.059], [7.668, 8.38, 10.8], [8.579, 8.804, 3.27], [0.47, 7.005, 5.542], [3.984, 4.0, 9.332], [3.056, 1.823, 0.89], [10.074, 5.427, 0.589], [0.012, 10.24, 5.06], [8.826, 5.281, 3.414], [5.444, 9.479, 5.518], [0.829, 3.231, 10.15], [5.013, 6.354, 0.983], [1.581, 4.89, 2.66], [5.007, 3.889, 3.115], [8.977, 2.034, 10.31], [3.078, 0.909, 4.305], [6.147, 0.21, 3.282], [6.845, 1.267, 7.209], [7.765, 2.55, 4.57], [9.429, 6.828, 8.586], [3.871, 9.976, 1.717], [3.535, 7.357, 3.565], [10.09, 1.601, 7.325]]}}, "run_times": ["melt and quench on the learned potential PET-MAD-S 1.6 (with VASP's single points, to correct its pressure), 5 runs (99 to 102 atoms): 1,942 to 4,759 s each on 16 vCPUs (AMD EPYC, Intel Xeon).", "r²SCAN+rVV10 relaxation in VASP, 6 runs (99 to 102 atoms): 303 to 902 s each on 16 vCPUs (AMD EPYC, Intel Xeon).", "r²SCAN response to a field in VASP, 4 runs (99 to 102 atoms): 1,255 to 2,416 s each on 16 vCPUs (AMD EPYC, Intel Xeon).", "r²SCAN+rVV10 force constants in VASP, 4 runs (99 to 102 atoms): 574 to 754 s each on 16 vCPUs (AMD EPYC, Intel Xeon).", "r²SCAN+rVV10 elastic constants in VASP, 6 runs (99 to 102 atoms): 1,011 to 1,535 s each on 16 vCPUs (AMD EPYC, Intel Xeon).", "HSE06 levels in VASP, 4 runs (99 to 102 atoms): 182 to 277 s each on 16 vCPUs (AMD EPYC, Intel Xeon).", "r²SCAN optical spectrum in VASP, 4 runs (99 to 102 atoms): 1,089 to 2,707 s each on 16 vCPUs (AMD EPYC, Intel Xeon).", "melt and quench on the learned potential PET-MAD-S 1.6 (102 atoms): 3,179 s on 16 vCPUs (AMD EPYC)."]}